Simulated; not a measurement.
{"what": "the F 1s, Ti 2p, Zr 3d and N 1s XPS lines at a defect", "defect": "F in place of O", "place": "1.1 Å from the electrode's outer plane at interface 1", "stack": "orthorhombic Hf₀.₅Zr₀.₅O₂ between TiN(111) electrodes", "series": ["XPS lines: F in place of O, in a stack of orthorhombic Hf₀.₅Zr₀.₅O₂ between TiN(111) electrodes, by its depth", "XPS lines: Impurities in place of O at interface 1, in a stack of orthorhombic Hf₀.₅Zr₀.₅O₂ between TiN(111) electrodes, by the element", "XPS lines: F in place of O at the interface, for orthorhombic Hf₀.₅Zr₀.₅O₂ between electrodes, by the electrode"], "model": "The clean cell has 356 atoms and an area of 160 Å², with sides of 15.2 and 10.5 Å. It repeats the electrode and the oxide with no vacuum, so it's a shorted capacitor with two interfaces, whose outer planes of metal are 17.9 Å apart. The electrode is 7 atomic planes of rock-salt TiN(111), ending in Ti. It's strained by +1.6% and +1.3% in the plane, to fit the oxide, which has r²SCAN's lattice. The oxide has its exact formula, with no further oxygen for the electrode. Its interior is polarised across the layers, from interface 2 towards interface 1, and its planes of Hf and Zr alternate. From interface 1 to 2, its planes of 12 cations have 12, 24, 24, 24, 24, 24 and 12 O atoms before, between and after them. The learned potential PET-MAD annealed its faces from 2200 K, with springs that kept the electrode whole and the layers from mixing. r²SCAN took the lowest of 3 such stacks, tried 28 local disturbances on it (none of the last round lowered it by over 0.06 eV), and relaxed its atoms and period. It is one model, and a real interface has many structures.", "method": "XPS binding energies by ΔSCF in VASP 6.6.1, with plane waves to 420 eV and PAW potentials, in the meta-GGA r²SCAN, the meta-GGA LAK and the GGA PBEsol, each self-consistent. A binding energy is the total energy with one core electron taken from one atom, less the ground state's, with the atoms held. The valence electrons relax about the hole. The hole is spherical and has no spin, and the other core electrons are frozen, so there are no multiplets, spin–orbit splittings, satellites or widths. The structures were relaxed beforehand in our DFT code's r²SCAN. The runs have the one k-point (¼, ¼, 0), 0.2 eV of Gaussian smearing and no spin. The electron goes to the Fermi level, so the cell stays neutral. The hole's periodic images are removed by this study's own model of a Gaussian charge between grounded plates, with the oxide's calculated optical permittivity. The metal's electrons screen the hole, partly on its own atom, whose gain is counted in the bands within about 1 eV of the Fermi level. Holes are made only in the metal and within about 5.5 Å of it, since in so small a cell a further one and its images can pull the oxide's conduction band down to the Fermi level. The defect has the lowest form that a search found near its site, from starts that were built by rule or proposed by learned potentials. It's named as it was built, and its bonds show what it became. Only a few of the added and near atoms have a hole. Most near ones were picked for a bond to an added atom or for the largest change of their potential in our DFT code, so they aren't typical. The Fermi level sets its charge. Its own images are removed by that model too, with the static permittivity and a charge that is fitted to the far atoms' levels. The PAW files are F, Hf_sv_GW, N, O, Ti_sv and Zr_sv. Where mixing didn't settle, a run went on by direct minimisation, and any error from FEXCP is that first try's.", "known_errors": "Against measurements, this study's HSE06 values (r²SCAN's at metals) were off on average by 0.32 eV (28.4%) in 55 shifts of atoms at interfaces or defects (with the right sign in 50 of the 51 of 0.3 eV or more), 0.33 eV (12.1%) in 16 shifts between layers (with the right sign in 16 of the 16 of 0.3 eV or more) and 0.42 eV (42% of a typical shift of 1 eV) in 38 lines counted from another element's or from a metal's Fermi level. Our marks are 25% with nine right signs in ten for each of the first two groups, and 0.5 eV for the third. By those, the first misses. Without GeO₂'s values, whose miss led us to change Ge's PAW file, the first group was 0.29 eV (26.6%) off, and the first misses. 49 more measured values have no calculated one. A measured peak's assignment to a bonding is itself often inferred, and some were measured on another shell, as Ga's and Ge's 3d. As a test of the frozen core, HSE06's shifts between gas molecules were set against all-electron ΔSCF in PySCF: F 1s was, on average over 9 shifts, 0.05 eV (3%) off, mostly too large; Ti 2p was, in one shift, 0.29 eV (7%) too large; Zr 3d was, in one shift, 0.09 eV (4%) too large; N 1s was, on average over 5 shifts, 0.07 eV (2%) off. The oxide's binding energies include this model's interface dipole, and are probably too high: against 18 measurements, such stacks' barriers for electrons in our DFT code's HSE06 were 0.8 eV off on average (25%) with oxidised interfaces and 1.3 eV (42%) with stoichiometric ones, mostly too low. In r²SCAN, in two stacks on Ru, a 4 × 4 mesh of k-points lowered the metal's line by 0.12 to 0.13 eV, which can be most of a metal atom's shift, and six of the oxide's by up to 0.06 eV (6% of a shift of 1 eV). In four stacks, twice the area moved eight of the oxide's lines by −0.07 to +0.12 eV. It raised most those whose hole draws part of an electron into the oxide, as happens where the barrier is low. ", "notes": ["With the defect, N109 lies 3.0 Å from its own site in the clean stack; 7 bonds beyond the defect's own atoms have formed or broken, so the changes include a rearrangement of the stack.", "No value is given where the hole and its periodic images pull an empty level of the oxide down to the Fermi level, and so draw electrons from the metal, which sudden photoemission need not do. That is so in r²SCAN, LAK and PBEsol for Zr302 in the clean stack, Zr298 in the clean stack and Zr308 in the clean stack.", "A hole within 3.5 Å of the metal can take much of an electron from it. Its value is then that of this well-screened state, which lies up to about 1 eV under the poorly screened one, may hold only part of the line's intensity, and doesn't count in a mean line. That is so in r²SCAN, LAK and PBEsol for Zr158 in the clean stack and Zr158 with the defect.", "With spin, our DFT code's r²SCAN gives some of the clean stack's atoms moments of up to 0.3 μB, which these runs lack."], "conventions": "A shift is positive where the binding energy is higher, and counts from a layer's mean line in the clean stack: Ti 2p and N 1s from that of the electrode and Zr 3d from that of the orthorhombic Hf₀.₅Zr₀.₅O₂. A mean line is that of the layer's regular inner atoms, with their mean initial state and the mean screening of up to three of them. In the oxide they are those 3 to 5.5 Å from the metal, which screens them more than it would a thick film, and so unevenly that this zero is uncertain by a few tenths of an eV. A shift's initial-state part is that of the core's Kohn–Sham level in the ground state, and its final-state part is the rest, which comes from how the hole is screened. Each binding energy is calculated as a difference from the same line in a gas, and put on an absolute scale by the measured F 1s at 694.23 eV in HF (as given in Huang, J. Chem. Theory Comput., 20, 7990, 2024), Ti 2p₃/₂ at 465.4 eV in TiCl₄ (as given in Kahk, Faraday Discuss., 236, 364, 2022) and N 1s at 405.56 eV in NH₃ (as given in Huang, J. Chem. Theory Comput., 20, 7990, 2024). A shift uses no measured value. Bader charges are our DFT code's, in r²SCAN, without the hole. Atoms keep their numbers in the clean stack. A depth counts from the plane that divides two layers, which an interface's own atoms can lie on either side of. Added atoms follow the last. A change is an atom's binding energy with the defect, less its own in the clean stack. Places in Å count from the defect's centre, with z across the layers.", "mean_lines_of_the_clean_stack": [{"line": "Ti 2p", "layer": "electrode", "inner_atoms": 40, "of_which_a_hole_counts_in_the_mean": 1, "shift_eV": "the zero", "Ti 2p₃/₂ binding energy from the Fermi level, eV": {"r²SCAN": 455.11, "LAK": 454.98, "PBEsol": 455.56}, "standard_deviation_of_their_initial_state_shifts_in_PBEsol_eV": 0.06}, {"line": "N 1s", "layer": "electrode", "inner_atoms": 20, "of_which_a_hole_counts_in_the_mean": 1, "shift_eV": "the zero", "N 1s binding energy from the Fermi level, eV": {"r²SCAN": 397.06, "LAK": 396.99, "PBEsol": 397.32}, "standard_deviation_of_their_initial_state_shifts_in_PBEsol_eV": 0.02}, {"line": "Zr 3d", "layer": "orthorhombic Hf₀.₅Zr₀.₅O₂", "inner_atoms": 12, "of_which_a_hole_counts_in_the_mean": 0, "shift_eV": "the zero", "standard_deviation_of_their_initial_state_shifts_in_PBEsol_eV": 0.06}], "the_same_atoms_in_the_clean_stack": [{"atom": "Ti130", "place": "in the electrode's outer plane at interface 1", "bonds_angstrom": {"O141": 2.001, "N110": 2.057, "N113": 2.06, "N109": 2.067, "O142": 2.114, "O145": 2.223}, "bader_charge": 1.84, "Ti 2p shift, eV": {"r²SCAN": -0.08, "LAK": -0.08, "PBEsol": -0.06}, "parts_of_PBEsol's_shift_eV": {"initial_state": 0.01, "final_state": -0.07}, "Ti 2p₃/₂ binding energy from the Fermi level, eV": {"r²SCAN": 455.04, "LAK": 454.9, "PBEsol": 455.5}}, {"atom": "Zr158", "place": "2.7 Å into the orthorhombic Hf₀.₅Zr₀.₅O₂ from the electrode's outer plane at interface 1", "bonds_angstrom": {"O142": 2.019, "O172": 2.134, "O181": 2.15, "O182": 2.171, "O167": 2.201, "O145": 2.241, "O146": 2.419}, "bader_charge": 2.61, "Zr 3d binding energy from the Fermi level, less that of gaseous ZrF₄ from the vacuum, eV": {"r²SCAN": -9.18, "LAK": -9.12, "PBEsol": -9.11}, "its_gain_of_electrons_with_the_hole_in_r²SCAN": 1.14}, {"atom": "N109", "place": "1.2 Å into the electrode from the electrode's outer plane at interface 1", "bonds_angstrom": {"Ti130": 2.067, "Ti129": 2.079, "Ti126": 2.086, "Ti88": 2.107, "Ti87": 2.115, "Ti91": 2.139}, "bader_charge": -1.86, "N 1s shift, eV": {"r²SCAN": 0.36, "LAK": 0.36, "PBEsol": 0.35}, "parts_of_PBEsol's_shift_eV": {"initial_state": 0.23, "final_state": 0.12}, "N 1s binding energy from the Fermi level, eV": {"r²SCAN": 397.43, "LAK": 397.35, "PBEsol": 397.67}}], "with_the_defect": [{"place": "1.1 Å outside the electrode's outer plane at interface 1", "new_bonds_angstrom": {"N109–Ti125": 2.16, "N109–Zr153": 2.17, "N109–Zr154": 2.28, "Ti129–F357": 2.18, "Ti130–F357": 2.22, "Ti133–F357": 2.21, "Zr158–F357": 2.15}, "broken_bonds_angstrom": {"Ti87–N109": 3.72, "Ti88–N109": 4.88, "Ti91–N109": 4.81, "N109–Ti130": 3.87}, "atoms_with_a_hole": [{"atom": "F357", "which": "added", "place": "1.1 Å outside the electrode's outer plane at interface 1", "bonds_angstrom": {"Zr158": 2.153, "Ti129": 2.184, "Ti133": 2.209, "Ti130": 2.224}, "bader_charge": -0.84, "F 1s binding energy from the Fermi level, eV": {"r²SCAN": 687.03, "LAK": 687.18, "PBEsol": 686.8}}, {"atom": "Ti130", "which": "bonded to the added F", "place": "in the electrode's outer plane at interface 1", "bonds_angstrom": {"O141": 1.971, "N110": 1.987, "N113": 2.053, "O145": 2.157, "F357": 2.224}, "bader_charge": 1.48, "Ti 2p shift, eV": {"r²SCAN": -0.46, "LAK": -0.47, "PBEsol": -0.46}, "parts_of_PBEsol's_shift_eV": {"initial_state": -0.41, "final_state": -0.05}, "Ti 2p₃/₂ binding energy from the Fermi level, eV": {"r²SCAN": 454.65, "LAK": 454.52, "PBEsol": 455.11}, "change_eV": {"r²SCAN": -0.39, "LAK": -0.38, "PBEsol": -0.39}, "parts_of_PBEsol's_change_eV": {"initial_state": -0.42, "final_state": 0.03}}, {"atom": "Zr158", "which": "bonded to the added F", "place": "2.8 Å into the orthorhombic Hf₀.₅Zr₀.₅O₂ from the electrode's outer plane at interface 1", "bonds_angstrom": {"O182": 2.075, "O172": 2.102, "O181": 2.131, "F357": 2.153, "O167": 2.165, "O145": 2.207, "O146": 2.398}, "bader_charge": 2.59, "Zr 3d binding energy from the Fermi level, less that of gaseous ZrF₄ from the vacuum, eV": {"r²SCAN": -9.28, "LAK": -9.25, "PBEsol": -9.17}, "its_gain_of_electrons_with_the_hole_in_r²SCAN": 1.22, "change_eV": {"r²SCAN": -0.1, "LAK": -0.13, "PBEsol": -0.06}, "parts_of_PBEsol's_change_eV": {"initial_state": 0.19, "final_state": -0.25}}, {"atom": "N109", "which": "2.9 Å from the defect's centre", "place": "1.3 Å outside the electrode's outer plane at interface 1", "bonds_angstrom": {"Ti129": 2.13, "Ti126": 2.152, "Ti125": 2.157, "Zr153": 2.165, "Zr154": 2.277}, "bader_charge": -1.84, "N 1s shift, eV": {"r²SCAN": -0.21, "LAK": -0.25, "PBEsol": -0.21}, "parts_of_PBEsol's_shift_eV": {"initial_state": -0.25, "final_state": 0.04}, "N 1s binding energy from the Fermi level, eV": {"r²SCAN": 396.85, "LAK": 396.74, "PBEsol": 397.1}, "change_eV": {"r²SCAN": -0.58, "LAK": -0.61, "PBEsol": -0.56}, "parts_of_PBEsol's_change_eV": {"initial_state": -0.48, "final_state": -0.08}}], "near_atoms_angstrom": {"F357": [0.0, 0.0, 0.0], "Zr158": [0.98, 0.89, 1.7], "Ti129": [-1.6, -0.92, -1.17], "Ti133": [1.58, -1.01, -1.16], "Ti130": [0.08, 1.9, -1.16], "O172": [-0.48, -0.38, 2.51], "O146": [2.7, -0.03, 0.3], "N113": [1.48, 0.84, -2.22], "N112": [0.0, -1.71, -2.27], "O141": [-1.38, 2.58, -0.03], "N109": [-2.94, -0.06, 0.26], "O143": [-1.38, -2.62, 0.0], "O145": [1.53, 2.53, 0.32], "O147": [1.51, -2.68, 0.26], "Zr153": [-2.42, -1.73, 1.53], "O167": [-0.52, 2.2, 2.54], "Ti91": [0.05, -0.07, -3.51]}, "PBEsol's initial-state changes of the near atoms' lines, with no hole, eV": {"Zr158 3d": 0.19, "Ti129 2p": -0.19, "Ti133 2p": -0.08, "Ti130 2p": -0.42, "O172 1s": -0.01, "O146 1s": 0.01, "N113 1s": -0.04, "N112 1s": -0.11, "O141 1s": 0.02, "N109 1s": -0.48, "O143 1s": 0.05, "O145 1s": 0.23, "O147 1s": 0.08, "Zr153 3d": -0.35, "O167 1s": -0.02, "Ti91 2p": -0.19}}], "agreement_of_the_functionals_on_the_changes": {"margin": 0.1, "all methods": {"on_each_atom's_sign": {"agree": 2, "disagree": 0, "too_close_to_tell": 1}, "on_each_pair's_order": {"agree": 3, "disagree": 0}}, "LAK against r²SCAN": {"on_each_atom's_sign": {"agree": 2, "disagree": 0, "too_close_to_tell": 1}, "on_each_pair's_order": {"agree": 3, "disagree": 0}, "mean_difference": -0.0167, "mean_absolute_difference_as_percent_of_the_mean_size": 6.5, "mean_absolute_difference_in_changes_between_atoms_as_percent_of_their_mean_size": 8.3}, "PBEsol against r²SCAN": {"on_each_atom's_sign": {"agree": 2, "disagree": 0, "too_close_to_tell": 1}, "on_each_pair's_order": {"agree": 3, "disagree": 0}, "mean_difference": 0.02, "mean_absolute_difference_as_percent_of_the_mean_size": 5.6, "mean_absolute_difference_in_changes_between_atoms_as_percent_of_their_mean_size": 8.3}}, "median minutes for one hole on 32 CPUs, with each functional starting from the last one's orbitals": {"PBEsol": 22.4, "r²SCAN": 24.8, "LAK": 27.8}, "run_times": ["single points of the ground state in VASP, in PBEsol, then r²SCAN, then LAK, 2 runs (356 atoms): 5,198 to 5,286 s each on 32 vCPUs (AMD EPYC).", "single points with a core hole in VASP, in PBEsol, then r²SCAN, then LAK, 12 runs (356 atoms): 2,705 to 11,479 s each on 32 vCPUs (AMD EPYC, Intel Xeon)."]}